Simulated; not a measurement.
{"formula": "LaMnSb2", "space_group": "P4/nmm", "property": "altermagnetism and spin splitting", "method": {"name": "r²SCAN+rVV10", "program": "dft", "known_error": "Its classing of a given order agreed with a second analysis for all 137 antiferromagnets in our tests, so it is as sure as the calculated order and structure."}, "notes": ["These values belong to the calculated collinear order, which may well not be the real one, and another order would have others.", "The values leave out spin–orbit coupling.", "The remaining notes are on the crystal's structure and ground state.", "r²SCAN+rVV10 can give a metal moments that are too large, or that the real one lacks, and can choose the wrong order."], "caution": "The crystal's structure or ground state is in some doubt; see the notes after the results.", "values": {"is_altermagnet": false, "largest_spin_moment_within_a_sphere_μB": 4.15}, "structure": {"origin_choice": 2, "cell": {"a": 4.352, "c": 11.139}, "sites": [["La", "2c", 0.25, 0.25, 0.2713], ["Mn", "2a", 0.75, 0.25, 0], ["Sb", "2b", 0.75, 0.25, 0.5], ["Sb", "2c", 0.25, 0.25, 0.8393]], "relaxed_in": "r²SCAN+rVV10", "starting_structure": "a calculated one from the Open Quantum Materials Database"}, "ground_state": {"method": "r²SCAN+rVV10", "program": "dft", "energy_above_hull_meV_per_atom": 16, "magnetic_order": "antiferromagnetic", "kind_of_order_is_decided_in_this_method": false}, "notes_on_the_results": {"notes": ["In the calculated order, spins are parallel out to 11.09 Å, and opposed in all of the Mn–Mn pairs at 11.14 Å and in all at 11.56 Å. The real crystal's pattern can be another.", "It isn't an altermagnet, since a translation takes one spin's atoms to the other's, which makes the two spins' bands the same at every k-point. None of the orders that were searched is one.", "The remaining notes are on the crystal's structure and ground state.", "The magnetic order is undecided, since the lowest states are too close to rank with confidence."]}}